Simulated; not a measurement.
{"formula": "RbCd(CO3)F", "space_group": "P-6c2", "property": "band gap under pressure", "method": {"name": "r²SCAN, from cells of slightly less and more volume with the shape and atoms relaxed, at 0 K", "program": "dft", "known_error": "In our tests of r²SCAN on nine mostly stiff crystals without moments, the gap's dE/d ln V was on average 1.0 eV from the measured one and its dE/dP 7 meV per GPa, though a soft crystal's error per GPa can be many times that."}, "notes": ["The remaining notes are on the crystal's structure and ground state.", "The gap in r²SCAN is typically 20 to 30% too narrow, by our tests."], "caution": "Some of these results are doubtful; see the notes after them.", "structure": {"cell": {"a": 5.215, "c": 9.093}, "sites": [["Rb", "2a", 0, 0, 0], ["Cd", "2d", "1/3", "2/3", 0.25], ["C", "2f", "2/3", "1/3", 0.25], ["O", "6k", 0.3952, 0.1231, 0.25], ["F", "2c", "1/3", "2/3", 0]], "relaxed_in": "r²SCAN", "starting_structure": "a measured one from the Crystallography Open Database"}, "values": {"gap_slope_with_pressure_meV_per_GPa": null, "gap_slope_with_log_volume_eV": null, "least_direct_gap_slope_with_log_volume_eV": -1.34, "hydrostatic_bulk_modulus_GPa": 48.3}, "ground_state": {"method": "r²SCAN", "program": "dft", "energy_above_hull_meV_per_atom": 0, "band_gap_eV": 3.77, "magnetic_order": "none"}, "notes_on_the_results": {"notes": ["With 2% less and more volume (steps of 0.02 in ln V), and the shape and atoms relaxed, the pressure changes by +1.02 and −0.91 GPa, which is a bulk modulus of 48.3 GPa. Each 1% of volume changes a by 0.37% and c by 0.27%.", "The r²SCAN gap changes by +26 meV when squeezed and by −37 meV when stretched. Those make no single slope, as the top of the valence bands moves to another k-point when stretched. The squeezed side alone gives a dE/d ln V of −1.29 eV and the stretched side −1.85, and neither counts as a result.", "The least direct gap changes by +26 meV when squeezed and by −28 meV when stretched, so its dE/d ln V is −1.34 eV and its dE/dP is 27.8 meV per GPa."]}, "run_times": {"this_property": ["r²SCAN relaxation in a fixed cell, 5 runs (14 atoms, 196 k-points): from 10 s (2 steps) to 16 s (4 steps) on 16 vCPUs (AMD EPYC), summing to 61 s.", "r²SCAN single point with band energies, 3 runs (14 atoms, 75 k-points): from 14 s (bands at 22 k-points) to 16 s (bands at 21 k-points) on 4 vCPUs (AMD EPYC), summing to 45 s.", "Together these used 19 vCPU-minutes."]}}